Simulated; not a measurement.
{"formula": "Ca3YAl8", "space_group": "R3m", "property": "orbital make-up of the electronic states", "method": {"name": "r²SCAN, with Löwdin's projections of the states", "program": "our DFT code", "known_error": "In our tests on 61 crystals, our DFT code and VASP agreed within 0.05 eV on a centre and 1 point on a share nine times in ten, but another choice of orbitals often changes a share by 10 to 60% of itself, and typically moves a centre by 0.1 eV, or by 0.3 for an early metal's d and 0.7 for a metal's p."}, "notes": ["Our DFT code projects the states on free atoms' orbitals, made orthogonal by Löwdin's method, and our own script averages over energy, so counts and shares are approximate.", "A shell's centre is the mean energy of the middle 80% of its filled states, over all its element's atoms, and its marks are the means around their 10% and 90% points. Its count includes its share of the bonds, so a formally empty shell has one too.", "Energies are from the Fermi level, and states are counted down to −17 eV. A shell may have gaps between its marks, so its centre is a mean and needn't be a level. Weight in a distant band can pull a mark far out, and the centre too.", "Densities of states are of both spins, and are converged to about 5%, except beside narrow peaks and in dips. Those at the Fermi level are averaged over about 0.1 eV, so beside a steep edge they take in its tail.", "The rest of the states lies in shells that aren't named, such as most elements' outer s, or in no orbital, as between the atoms. Most metals' empty p shells aren't projected on, so their neighbours' counts and shares take in part of that weight.", "The empty d shell of Ca is projected on for the shares, and not for the counts.", "The d shells of Ca and Y are wide enough to take in part of the neighbours' states, so their weight in the filled states and at the Fermi level can be too high."], "structure": {"cell": {"a": 5.619, "c": 27.489}, "sites": [["Ca", "3a", 0, 0, 0], ["Ca", "3a", 0, 0, 0.1245], ["Ca", "3a", 0, 0, 0.499], ["Y", "3a", 0, 0, 0.6245], ["Al", "3a", 0, 0, 0.312], ["Al", "3a", 0, 0, 0.8119], ["Al", "9b", 0.1662, 0.8338, 0.8964], ["Al", "9b", 0.1675, 0.8325, 0.3944]], "relaxed_in": "r²SCAN", "starting_structure": "a calculated one from the Alexandria database"}, "values": {"filled_shells": {"Y 4d": {"electrons_per_atom": 2.3, "centre_eV": -1.87, "lower_mark_eV": -5.2, "upper_mark_eV": -0.3}, "Al 3p": {"electrons_per_atom": 2.5, "centre_eV": -2.9, "lower_mark_eV": -6.8, "upper_mark_eV": -0.6}}, "states_at_the_fermi_level_per_eV_per_atom": 0.41, "mean_states_per_eV_per_atom_in_ranges_from_the_fermi_level": {"−1.5 to 0 eV": 0.47, "−0.3 to 0 eV": 0.46, "0 to 0.3 eV": 0.45, "0 to 1.5 eV": 0.38}, "shares_at_the_fermi_level_percent": {"Al 3p": 47, "Ca 3d": 23, "Y 4d": 16, "the rest": 15}, "states_at_the_fermi_level_per_eV_per_atom_of_its_element": {"Ca 3d": 0.37, "Y 4d": 0.76, "Al 3p": 0.29}}, "ground_state": {"method": "r²SCAN", "program": "our DFT code", "energy_above_hull_meV_per_atom": 8, "magnetic_order": "none"}, "notes_on_the_results": {"notes": ["Within 1.5 eV of the Fermi level the density of states, per eV and atom and averaged over about 0.1 eV, is highest (0.55) at +0.35 eV. It stays above half of that from −2.93 to +0.78 eV, which reaches beyond those 1.5 eV. Within 1.5 eV of the Fermi level it is lowest (0.24) at +0.85 eV."]}, "run_times": {"this_property": ["Our DFT code, r²SCAN single point with density of states, 2 runs (12 atoms, 8×8×8 k-mesh, 14×14×14 k-mesh for the density of states): 34 to 40 s each on 16 vCPUs (AMD EPYC).", "Of these, the runs added for the analysis of the shells (methods run: r²SCAN) used 9.1 vCPU-minutes.", "Of these, the runs added for the analysis of the Fermi level (methods run: r²SCAN) used 11 vCPU-minutes.", "A calculation may also rest on runs that weren't added for it."]}}